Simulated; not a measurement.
{"formula": "Zn2GeSiN4", "space_group": "I-4", "property": "point defect", "of": {"defect": "Li on Zn's site", "site": ["Zn", "2c", 0, 0.5, 0.25]}, "method": {"name": "HSE06 supercell at one k-point, with the atoms held where r²SCAN left them after a search in PBEsol, and corrected for its size", "program": "VASP 6.6.1, with our DFT code for the band gap and the permittivities, and pydefect 0.10.1 for the correction", "known_error": "Only two deep acceptors' levels were checked, which were 0.06 and 0.13 eV deeper than measured; it binds localised holes less deeply than our study in r²SCAN, by up to 2 eV in the widest gaps."}, "notes": ["Only the nearest neighbours are listed, so longer bonds may be left out.", "The remaining notes are on the crystal's structure and ground state.", "The gap in r²SCAN is typically 20 to 30% too narrow, by our tests."], "caution": "Some of these results are doubtful; see the notes after them.", "structure": {"cell": {"a": 4.496, "c": 8.515}, "sites": [["Zn", "2a", 0, 0, 0], ["Zn", "2c", 0, 0.5, 0.25], ["Ge", "2b", 0, 0, 0.5], ["Si", "2d", 0, 0.5, 0.75], ["N", "8g", 0.2059, 0.2607, 0.6299]], "relaxed_in": "r²SCAN", "starting_structure": "a calculated one from the Open Quantum Materials Database"}, "values": {"host_band_gap_eV": 4.0, "stable_charges": [0, -1], "further_charges_may_be_stable": true, "transition_levels": [{"charges": "0/-1", "above_valence_band_eV": 0.61, "below_conduction_band_eV": 3.39}]}, "ground_state": {"method": "r²SCAN", "program": "our DFT code", "energy_above_hull_meV_per_atom": 9, "magnetic_order": "none"}, "notes_on_the_results": {"notes": ["Charges from +1 to −1 were calculated, in a supercell of 80 atoms whose images lie 9.6 Å apart. There, at one mean-value k-point, away from Γ, VASP relaxed ten defect structures with PBEsol, and then, with r²SCAN, the best at each charge that the defect held. A relaxation stops, often at its first step in the second functional, once it is predicted to gain under 4 meV more in the first or 8 meV in the second, and that gain is counted. One that runs out of steps may have up to 50 meV left. The size correction (after Kumagai and Oba) uses a static permittivity of 9.5 to 9.8 by axis. Of two sites it is on the one that is lowest at a charge of −1, by 0.07 eV in PBEsol. Its other charges were started only there, and on another site its levels may differ.", "VASP then ran HSE06 on two of the defect's structures and on the perfect cell, with the atoms held. Those are the states that were stable in r²SCAN or might become so, and the hybrid hasn't tested any other charge. The valence-band top is the perfect cell's highest level, moved by r²SCAN's step from its k-point to the true top, and the gap of 4.0 eV is HSE06's by our DFT code.", "As the Fermi level rises through the gap, the defect's charge goes from 0 to −1. (0/−1) lies 0.61 eV above the valence-band top and 3.39 eV below the conduction-band bottom. No positive state was found to be stable in the gap (but no starting structure put a second hole into the first one's distortion).", "Counting from the valence-band top, the study from r²SCAN's energies, in the same gap, has (0/−1) at 0.73 eV. That study's energy at a charge of 0 isn't plain r²SCAN's, whose self-interaction tends to spread a carrier. The trapped hole's energy is taken from its orbital, as calculated in the same structure without that carrier.", "At a charge of −1, it has 4 N at 2.06 Å, where Zn had 4 N at 2.04 Å. At a charge of 0, with one unpaired electron and 61% of the atoms' spin on one N, it has 4 N at 1.98 to 2.37 Å, where Zn had 4 N at 2.04 Å.", "With self-interaction taken out, the study in r²SCAN traps a hole 0.73 eV from the valence-band top, at a charge of 0. Methods can differ by half an eV or more on such a carrier, even on one structure.", "HSE06 often makes so wide a gap too narrow, by a few tenths of an eV or, in the widest, by over 2 eV, so levels may lie further from one edge or both than is given, and one just inside the true gap may be missed.", "Another form of this crystal is 4 meV per atom lower, so this one may be unstable to a distortion that this supercell can't hold."]}, "run_times": {"this_property": ["Our DFT code, r²SCAN single point (8 atoms, 5×5×5 k-mesh): 5 s on 4 vCPUs (AMD EPYC).", "Our DFT code, HSE06 single point with band energies (8 atoms, 75 k-points, bands at 3 k-points): 25 s on 16 vCPUs (AMD EPYC).", "Our DFT code, r²SCAN single point with band energies (8 atoms, 245 k-points, bands at 4 k-points): 7 s on 4 vCPUs (AMD EPYC).", "Our DFT code, r²SCAN DFPT Γ-point phonons, permittivity and Born charges with their ground state (8 atoms, 5×5×5 k-mesh, further k-points of its own for the field's response): 21 s on 16 vCPUs (Intel Xeon).", "pydefect, finite-size charge corrections, 13 runs: 2 to 4 s each on 4 vCPUs (AMD EPYC), summing to 34 s.", "Its runs, timed or not, include those on the perfect crystal, and the semilocal search for the defect's structures."]}}